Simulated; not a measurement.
{"material": "Al₀.₅₆₂₅Ga₀.₄₃₇₅N/In₀.₁₈₇₅Al₀.₈₁₂₅N on GaN(0001)", "family": "junctions of wurtzite nitrides and oxides", "design": {"substrate": "GaN", "face": "0001", "first": "Al0.5625Ga0.4375N", "second": "In0.1875Al0.8125N"}, "junction": "Al₀.₅₆₂₅Ga₀.₄₃₇₅N/In₀.₁₈₇₅Al₀.₈₁₂₅N on GaN(0001)", "substrate": "GaN", "face": "0001", "method": "VASP 6.6.1, with our DFT code for larger cells. Each layer is strained to the substrate's lattice and relaxed in r²SCAN+rVV10. Its band edges are HSE06's, plus the shift that spin–orbit coupling gives the valence edge in r²SCAN. A superlattice of the two, relaxed in r²SCAN, lines them up. An alloy's conduction edge is the centre of its lowest unfolded valley. For the second layer, our DFT code then relaxed the small cell and several random ones of 256 atoms in r²SCAN+rVV10, under the same strain, and calculated their levels in HSE06. The random cells' mean edges take the place of the small cell's. They are lined up with that cell by the mean potential at their atoms. The two programs' energies are matched at the small cell's highest filled and lowest empty levels, and our DFT code's unfolded weights are scaled to match VASP's in the small cell. The superlattice, the spin–orbit shift and the structures that are shown are the small cell's.", "check_against_measurements": {"summary": "Against ten measured wurtzite junctions, all with GaN or ZnO as one side, changes in the barrier for holes were worse than predicting none. That comes from ScAlN on GaN, which missed a second-hand value (Jin et al., 2020, as quoted by Lonergan et al., 2026) by 0.79 eV. Our DFT code gives the same barrier within 0.01, and the cause is unchecked. Scandium was left out of these rules after that was seen. The other nine missed by 0.07 on average, where their measured barriers average only 0.11 and none is over 0.25, so they miss the bar too. Of four barriers for electrons, two came out at about half the measured value, and one at over twice it. Larger barriers are unchecked, and the gaps weren't scored.", "properties": {"barrier for electrons": {"bar": "missed, with only four measured junctions against the six needed, which were 0.18 eV off on barriers that average 0.33", "least_change_taken_as_resolved": "0.35 eV"}, "barrier for holes": {"bar": "missed, with an error in a change of 0.25 eV, or 0.09 without one junction with scandium, where predicting no change has 0.17 and the bar is half of that", "least_change_taken_as_resolved": "0.35 eV"}}, "failed": {"barrier for holes, counting one junction with scandium, which was then left out of the family": "an error in a change of 0.25 eV, against a bar of 0.09 and 0.17 for predicting no change"}}, "limits": "The atoms are at rest and the interfaces abrupt. Each layer is taken as coherent and uniform, whether or not it could be grown so. This method's gaps are mostly too small, by up to about 0.3 eV in cubic III–V compounds, 0.5 in cubic II–VI ones and 0.9 in ZnO, so it can close a narrow gap that is really open. On this polar face the layers' polarisation gives them fields. The barriers are the steps at the interfaces, without those. In the second layer, the small cell lines indium up in a chain, which tends to lift and split its top valence levels. That is why the edges are from larger cells. The splitting and the structures that are shown, the superlattice's too, have the chain, and aren't the random alloy's. The random cells' standard errors are only from the scatter between them, and their edges aren't known to have converged with their size. In the second layer, the highest level of some random cells is a tail state with little of Γ's weight, and their band itself lies lower. The alloy of the first layer has only its small cell. An alloy's small cell can split its top valence bands without any strain, which lifts its valence edge. The small cell also mixes the valleys, so the conduction edge can lie 0.3 eV or more above the cell's lowest level, and is then uncertain by about 0.1. The line-up is the mean over two cuts of the alloy's cell, of which the first is shown. The check against measurements was made without the larger cells, so it doesn't test that step.", "definition": "A barrier is the step in energy that a carrier meets in passing from the first layer into the second, as the mean of the superlattice's two interfaces. For electrons it is the second layer's conduction edge less the first's, and for holes the first layer's valence edge less the second's.", "barriers_eV": {"HSE06": {"electrons": -0.379, "holes": 0.067}, "HSE06 with spin–orbit coupling": {"electrons": -0.379, "holes": 0.07}}, "alignment_as_calculated": "of type II, with electrons in the second layer and holes in the first, whose edges lie 3.84 eV apart, though its smaller barrier is near enough to zero for the method's error to change the type", "fields_along_0001_in_the_superlattices_layers_MV_per_cm": [0.9, -0.6], "first_layer": {"material": "Al0.5625Ga0.4375N", "cell": "one special quasirandom structure of 32 atoms", "unstrained_a_by_Vegards_law_A": 3.137, "mean_strain_in_plane_percent": 1.43, "strain_along_growth_axis_percent": -0.57, "mean_tensile_stress_in_plane_GPa": 6.7, "mean_bond_lengths_A": {"Al–N": 1.907, "Ga–N": 1.958}, "band_gap_eV": {"HSE06": 4.216, "HSE06 with spin–orbit coupling": 4.217}, "HSE06_valleys_above_conduction_edge_eV": {"Γ": [0.0], "U": [1.55, 1.55, 1.56], "K": [2.13], "M": [2.16, 2.17, 2.17]}, "r2SCAN_splitting_of_top_two_valence_bands_by_strain_and_the_cells_low_symmetry_eV": 0.149, "structure_before_relaxing": {"cell_A": [[6.364, 0.0, 0.0], [-3.182, 5.511, 0.0], [0.0, 0.0, 10.038]], "symbols": ["Al", "N", "Al", "N", "Ga", "N", "Al", "N", "Ga", "N", "Al", "N", "Al", "N", "Ga", "N", "Al", "N", "Ga", "N", "Al", "N", "Ga", "N", "Ga", "N", "Al", "N", "Al", "N", "Ga", "N"], "positions_A": [[0.0, 1.837, 1.255], [0.0, 1.837, 3.137], [1.591, 0.919, 3.764], [1.591, 0.919, 0.627], [0.0, 1.837, 6.274], [0.0, 1.837, 8.156], [1.591, 0.919, 8.783], [1.591, 0.919, 5.646], [-1.591, 4.593, 1.255], [-1.591, 4.593, 3.137], [0.0, 3.674, 3.764], [0.0, 3.674, 0.627], [-1.591, 4.593, 6.274], [-1.591, 4.593, 8.156], [0.0, 3.674, 8.783], [0.0, 3.674, 5.646], [3.182, 1.837, 1.255], [3.182, 1.837, 3.137], [4.773, 0.919, 3.764], [4.773, 0.919, 0.627], [3.182, 1.837, 6.274], [3.182, 1.837, 8.156], [4.773, 0.919, 8.783], [4.773, 0.919, 5.646], [1.591, 4.593, 1.255], [1.591, 4.593, 3.137], [3.182, 3.674, 3.764], [3.182, 3.674, 0.627], [1.591, 4.593, 6.274], [1.591, 4.593, 8.156], [3.182, 3.674, 8.783], [3.182, 3.674, 5.646]]}, "structure_after_relaxing": {"cell_A": [[6.364, 0.0, 0.0], [-3.182, 5.511, 0.0], [0.0, 0.0, 10.066]], "symbols": ["Al", "N", "Al", "N", "Ga", "N", "Al", "N", "Ga", "N", "Al", "N", "Al", "N", "Ga", "N", "Al", "N", "Ga", "N", "Al", "N", "Ga", "N", "Ga", "N", "Al", "N", "Al", "N", "Ga", "N"], "positions_A": [[0.008, 1.834, 1.248], [0.039, 1.856, 3.154], [1.594, 0.922, 3.758], [1.594, 0.955, 0.634], [0.009, 1.836, 6.264], [0.036, 1.815, 8.214], [1.596, 0.917, 8.791], [1.628, 0.901, 5.65], [-1.592, 4.598, 1.264], [-1.593, 4.593, 3.229], [-0.002, 3.669, 3.766], [-0.003, 3.639, 0.668], [-1.591, 4.597, 6.245], [-1.592, 4.638, 8.152], [-0.004, 3.68, 8.779], [-0.002, 3.709, 5.663], [3.175, 1.836, 1.251], [3.143, 1.86, 3.15], [4.77, 0.926, 3.756], [4.771, 0.957, 0.694], [3.175, 1.838, 6.261], [3.143, 1.815, 8.158], [4.765, 0.919, 8.789], [4.739, 0.904, 5.709], [1.593, 4.589, 1.264], [1.594, 4.55, 3.217], [3.184, 3.667, 3.775], [3.185, 3.636, 0.659], [1.592, 4.587, 6.244], [1.59, 4.594, 8.14], [3.184, 3.674, 8.77], [3.185, 3.669, 5.682]]}}, "second_layer": {"material": "In0.1875Al0.8125N", "cell": "one special quasirandom structure of 32 atoms, and 12 random cells of 256 for its edges", "unstrained_a_by_Vegards_law_A": 3.184, "mean_strain_in_plane_percent": -0.06, "strain_along_growth_axis_percent": 0.4, "mean_tensile_stress_in_plane_GPa": 0.3, "mean_bond_lengths_A": {"Al–N": 1.908, "In–N": 2.101}, "band_gap_eV": {"HSE06": 3.904, "HSE06 with spin–orbit coupling": 3.908}, "standard_errors_of_the_random_cells_mean_eV": {"valence_edge": 0.02, "conduction_edge": 0.005, "gap": 0.024}, "small_cells_HSE06_valleys_above_its_own_conduction_edge_eV": {"Γ": [0.0], "U": [1.66, 1.71, 1.66], "K": [2.11], "M": [2.46, 2.54, 2.46]}, "small_cells_r2SCAN_splitting_of_top_two_valence_bands_by_strain_and_its_low_symmetry_eV": 0.318, "small_cells_own_highest_level_above_the_valence_edge_eV": 0.244, "structure_before_relaxing": {"cell_A": [[6.364, 0.0, 0.0], [-3.182, 5.511, 0.0], [0.0, 0.0, 10.224]], "symbols": ["In", "N", "Al", "N", "Al", "N", "Al", "N", "Al", "N", "Al", "N", "Al", "N", "Al", "N", "In", "N", "Al", "N", "Al", "N", "Al", "N", "Al", "N", "In", "N", "Al", "N", "Al", "N"], "positions_A": [[0.0, 1.837, 1.278], [0.0, 1.837, 3.195], [1.591, 0.919, 3.834], [1.591, 0.919, 0.639], [0.0, 1.837, 6.39], [0.0, 1.837, 8.307], [1.591, 0.919, 8.946], [1.591, 0.919, 5.751], [-1.591, 4.593, 1.278], [-1.591, 4.593, 3.195], [0.0, 3.674, 3.834], [0.0, 3.674, 0.639], [-1.591, 4.593, 6.39], [-1.591, 4.593, 8.307], [0.0, 3.674, 8.946], [0.0, 3.674, 5.751], [3.182, 1.837, 1.278], [3.182, 1.837, 3.195], [4.773, 0.919, 3.834], [4.773, 0.919, 0.639], [3.182, 1.837, 6.39], [3.182, 1.837, 8.307], [4.773, 0.919, 8.946], [4.773, 0.919, 5.751], [1.591, 4.593, 1.278], [1.591, 4.593, 3.195], [3.182, 3.674, 3.834], [3.182, 3.674, 0.639], [1.591, 4.593, 6.39], [1.591, 4.593, 8.307], [3.182, 3.674, 8.946], [3.182, 3.674, 5.751]]}, "structure_after_relaxing": {"cell_A": [[6.364, 0.0, 0.0], [-3.182, 5.511, 0.0], [0.0, 0.0, 10.261]], "symbols": ["In", "N", "Al", "N", "Al", "N", "Al", "N", "Al", "N", "Al", "N", "Al", "N", "Al", "N", "In", "N", "Al", "N", "Al", "N", "Al", "N", "Al", "N", "In", "N", "Al", "N", "Al", "N"], "positions_A": [[-0.0, 1.834, 1.306], [-0.0, 1.836, 3.461], [1.603, 0.891, 3.937], [1.574, 0.777, 0.466], [-0.0, 1.843, 6.389], [-0.0, 1.852, 8.305], [1.583, 0.904, 8.876], [1.594, 0.895, 5.847], [-1.572, 4.61, 1.198], [-1.461, 4.681, 3.131], [0.0, 3.717, 3.866], [0.0, 3.8, 0.558], [-1.576, 4.587, 6.458], [-1.58, 4.581, 8.331], [0.0, 3.685, 8.922], [-0.0, 3.694, 5.791], [3.182, 1.816, 1.251], [3.182, 1.692, 3.383], [4.761, 0.891, 3.937], [4.79, 0.777, 0.466], [3.182, 1.82, 6.452], [3.182, 1.837, 8.354], [4.781, 0.904, 8.876], [4.77, 0.895, 5.847], [1.572, 4.61, 1.198], [1.461, 4.681, 3.131], [3.182, 3.719, 3.877], [3.182, 3.816, 0.589], [1.576, 4.587, 6.458], [1.58, 4.581, 8.331], [3.182, 3.694, 8.915], [3.182, 3.674, 6.004]]}}, "superlattice_before_relaxing": {"cell_A": [[6.364, 0.0, 0.0], [-3.182, 5.511, 0.0], [0.0, 0.0, 30.491]], "symbols": ["Al", "N", "Al", "N", "Ga", "N", "Al", "N", "Ga", "N", "Al", "N", "Al", "N", "Ga", "N", "Al", "N", "Ga", "N", "Al", "N", "Ga", "N", "Ga", "N", "Al", "N", "Al", "N", "Ga", "N", "Al", "N", "Al", "N", "Ga", "N", "Al", "N", "Al", "N", "Ga", "N", "Ga", "N", "Al", "N", "In", "N", "Al", "N", "Al", "N", "Al", "N", "Al", "N", "Al", "N", "Al", "N", "Al", "N", "In", "N", "Al", "N", "Al", "N", "Al", "N", "Al", "N", "In", "N", "Al", "N", "Al", "N", "In", "N", "Al", "N", "Al", "N", "Al", "N", "In", "N", "Al", "N", "Al", "N", "In", "N"], "positions_A": [[0.008, 1.834, 1.248], [0.039, 1.856, 3.154], [1.594, 0.922, 3.758], [1.594, 0.955, 0.634], [0.009, 1.836, 6.264], [0.036, 1.815, 8.214], [1.596, 0.917, 8.791], [1.628, 0.901, 5.65], [-1.592, 4.598, 1.264], [-1.593, 4.593, 3.229], [-0.002, 3.669, 3.766], [-0.003, 3.639, 0.668], [-1.591, 4.597, 6.245], [-1.592, 4.638, 8.152], [-0.004, 3.68, 8.779], [-0.002, 3.709, 5.663], [3.175, 1.836, 1.251], [3.143, 1.86, 3.15], [4.77, 0.926, 3.756], [4.771, 0.957, 0.694], [3.175, 1.838, 6.261], [3.143, 1.815, 8.158], [4.765, 0.919, 8.789], [4.739, 0.904, 5.709], [1.593, 4.589, 1.264], [1.594, 4.55, 3.217], [3.184, 3.667, 3.775], [3.185, 3.636, 0.659], [1.592, 4.587, 6.244], [1.59, 4.594, 8.14], [3.184, 3.674, 8.77], [3.185, 3.669, 5.682], [0.008, 1.834, 11.314], [0.039, 1.856, 13.221], [1.594, 0.922, 13.824], [1.594, 0.955, 10.701], [-1.592, 4.598, 11.33], [-1.593, 4.593, 13.295], [-0.002, 3.669, 13.832], [-0.003, 3.639, 10.734], [3.175, 1.836, 11.317], [3.143, 1.86, 13.217], [4.77, 0.926, 13.823], [4.771, 0.957, 10.761], [1.593, 4.589, 11.33], [1.594, 4.55, 13.284], [3.184, 3.667, 13.842], [3.185, 3.636, 10.725], [-0.0, 1.834, 16.405], [-0.0, 1.836, 18.561], [1.603, 0.891, 19.036], [1.574, 0.777, 15.566], [0.0, 1.843, 21.488], [-0.0, 1.852, 23.404], [1.583, 0.904, 23.976], [1.594, 0.895, 20.946], [-1.572, 4.61, 16.298], [-1.461, 4.681, 18.231], [-0.0, 3.717, 18.966], [0.0, 3.8, 15.657], [-1.576, 4.587, 21.557], [-1.58, 4.581, 23.431], [0.0, 3.685, 24.022], [0.0, 3.694, 20.891], [3.182, 1.816, 16.351], [3.182, 1.692, 18.483], [4.761, 0.891, 19.036], [4.79, 0.777, 15.566], [3.182, 1.82, 21.551], [3.182, 1.837, 23.453], [4.781, 0.904, 23.976], [4.77, 0.895, 20.946], [1.572, 4.61, 16.298], [1.461, 4.681, 18.231], [3.182, 3.719, 18.977], [3.182, 3.816, 15.688], [1.576, 4.587, 21.557], [1.58, 4.581, 23.431], [3.182, 3.694, 24.015], [3.182, 3.674, 21.104], [-0.0, 1.834, 26.666], [-0.0, 1.836, 28.822], [1.603, 0.891, 29.297], [1.574, 0.777, 25.827], [-1.572, 4.61, 26.558], [-1.461, 4.681, 28.491], [-0.0, 3.717, 29.227], [0.0, 3.8, 25.918], [3.182, 1.816, 26.612], [3.182, 1.692, 28.743], [4.761, 0.891, 29.297], [4.79, 0.777, 25.827], [1.572, 4.61, 26.558], [1.461, 4.681, 28.491], [3.182, 3.719, 29.238], [3.182, 3.816, 25.949]]}, "superlattice_after_relaxing": {"cell_A": [[6.364, 0.0, 0.0], [-3.182, 5.511, 0.0], [0.0, 0.0, 30.491]], "symbols": ["Al", "N", "Al", "N", "Ga", "N", "Al", "N", "Ga", "N", "Al", "N", "Al", "N", "Ga", "N", "Al", "N", "Ga", "N", "Al", "N", "Ga", "N", "Ga", "N", "Al", "N", "Al", "N", "Ga", "N", "Al", "N", "Al", "N", "Ga", "N", "Al", "N", "Al", "N", "Ga", "N", "Ga", "N", "Al", "N", "In", "N", "Al", "N", "Al", "N", "Al", "N", "Al", "N", "Al", "N", "Al", "N", "Al", "N", "In", "N", "Al", "N", "Al", "N", "Al", "N", "Al", "N", "In", "N", "Al", "N", "Al", "N", "In", "N", "Al", "N", "Al", "N", "Al", "N", "In", "N", "Al", "N", "Al", "N", "In", "N"], "positions_A": [[0.003, 1.836, 1.227], [0.036, 1.858, 3.142], [1.59, 0.918, 3.764], [1.593, 0.931, 0.664], [0.009, 1.829, 6.274], [0.035, 1.812, 8.212], [1.598, 0.916, 8.779], [1.623, 0.899, 5.649], [-1.57, 4.59, 1.316], [-1.582, 4.586, 3.261], [-0.003, 3.659, 3.795], [-0.001, 3.649, 0.603], [-1.595, 4.594, 6.24], [-1.594, 4.639, 8.139], [-0.005, 3.681, 8.758], [-0.003, 3.701, 5.678], [3.18, 1.808, 1.281], [3.146, 1.838, 3.171], [4.776, 0.923, 3.773], [4.772, 0.933, 0.673], [3.172, 1.833, 6.253], [3.141, 1.812, 8.143], [4.762, 0.919, 8.779], [4.741, 0.901, 5.714], [1.572, 4.586, 1.311], [1.581, 4.546, 3.248], [3.183, 3.655, 3.773], [3.185, 3.632, 0.824], [1.593, 4.583, 6.243], [1.591, 4.595, 8.129], [3.183, 3.67, 8.748], [3.183, 3.663, 5.676], [0.009, 1.843, 11.285], [0.041, 1.877, 13.184], [1.587, 0.914, 13.757], [1.597, 0.959, 10.683], [-1.593, 4.594, 11.291], [-1.593, 4.59, 13.238], [-0.0, 3.692, 13.796], [-0.003, 3.641, 10.7], [3.174, 1.845, 11.303], [3.144, 1.88, 13.205], [4.781, 0.919, 13.754], [4.769, 0.962, 10.745], [1.594, 4.585, 11.291], [1.595, 4.547, 13.228], [3.184, 3.701, 13.823], [3.185, 3.634, 10.692], [0.01, 1.847, 16.444], [0.001, 1.84, 18.596], [1.602, 0.895, 19.066], [1.578, 0.783, 15.605], [-0.001, 1.844, 21.499], [-0.001, 1.853, 23.407], [1.583, 0.904, 23.968], [1.592, 0.895, 20.968], [-1.569, 4.618, 16.335], [-1.458, 4.687, 18.263], [-0.001, 3.719, 18.997], [0.0, 3.809, 15.693], [-1.578, 4.587, 21.569], [-1.58, 4.581, 23.435], [-0.0, 3.686, 24.017], [-0.002, 3.696, 20.912], [3.174, 1.826, 16.402], [3.18, 1.699, 18.527], [4.761, 0.894, 19.061], [4.788, 0.786, 15.661], [3.182, 1.821, 21.559], [3.182, 1.838, 23.455], [4.78, 0.903, 23.968], [4.771, 0.896, 20.965], [1.57, 4.61, 16.345], [1.459, 4.681, 18.269], [3.185, 3.728, 19.002], [3.183, 3.824, 15.744], [1.576, 4.587, 21.567], [1.579, 4.581, 23.433], [3.181, 3.695, 24.009], [3.182, 3.676, 21.123], [-0.0, 1.833, 26.638], [0.0, 1.832, 28.783], [1.603, 0.893, 29.255], [1.574, 0.775, 25.812], [-1.573, 4.61, 26.539], [-1.46, 4.68, 28.465], [-0.0, 3.711, 29.182], [0.0, 3.802, 25.907], [3.182, 1.816, 26.583], [3.183, 1.69, 28.708], [4.763, 0.893, 29.259], [4.79, 0.774, 25.812], [1.573, 4.61, 26.54], [1.462, 4.68, 28.469], [3.184, 3.716, 29.199], [3.182, 3.818, 25.937]]}, "run_times": ["r²SCAN+rVV10 relaxation of the 32-atom cell in our DFT code (32 atoms): 11 s on 16 vCPUs (AMD EPYC).", "HSE06 levels of the 32-atom cell in our DFT code (32 atoms): 21 s on 16 vCPUs (AMD EPYC).", "r²SCAN+rVV10 relaxation of a random cell of 256 atoms in our DFT code, 12 runs (256 atoms): 112 to 418 s each on 32 vCPUs (AMD EPYC, Intel Xeon).", "HSE06 levels of a random cell of 256 atoms in our DFT code, 12 runs (256 atoms): 11 to 21 s each on one H200."]}